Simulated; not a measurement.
{"formula": "Ag6Au2Ga", "space_group": "C2/m", "property": "Mössbauer parameters", "of": {"nucleus": "197Au"}, "method": {"name": "r²SCAN", "program": "dft", "known_error": "Those of linear gold(I) were 11 to 38% too small, and those of square-planar gold(III) up to 1.9 mm/s off, most of all where the measured one is near zero."}, "notes": ["Spin–orbit coupling is left out, which can move the gradients at and beside Au. In our tests it moved some heavy elements' by next to nothing, and Bi's in Bi₂Se₃ by over half."], "structure": {"cell": {"a": 7.403, "b": 14.309, "c": 2.991, "beta": 99.93}, "sites": [["Ag", "4i", 0.3317, 0, 0.1761], ["Ag", "8j", 0.1615, 0.3303, 0.3175], ["Au", "4g", 0, 0.1528, 0], ["Ga", "2c", 0, 0, 0.5]], "relaxed_in": "r²SCAN", "starting_structure": "a calculated one from the Alexandria database"}, "values": {"sites": {"Au": {"isomer_shift_mm_per_s": null, "quadrupole_splitting_mm_per_s": -0.3, "Vzz_1e21_V_per_m2": -2.82, "asymmetry": 0.12, "Vzz_axis": "along c"}}}, "ground_state": {"method": "r²SCAN", "program": "dft", "energy_above_hull_meV_per_atom": 61, "magnetic_order": "none"}, "notes_on_the_results": {"notes": ["The parameters are for atoms at rest. Velocities are for the γ ray of 77.3 keV. The splitting has the sign of eQVzz, for the ground level's tabulated quadrupole moment Q of +547 mb (Stone, IAEA, INDC(NDS)-0833, 2021).", "At Au the isomer shift comes out as +1.48 mm/s.", "At Au, a coarser mesh of k-points changes the quadrupole splitting by 0.07 mm/s.", "By Löwdin's projections in the DFT code, Au's d orbitals hold 9.73 electrons, and dxy + dx²−y² − (dxz + dyz)/2 − dz² is +0.01, with z along the axis of Vzz. These counts move charge from anions to cations, so they compare only between sites with like neighbours, and to about 0.03 electron. A positive imbalance makes Vzz more positive, but uneven p orbitals, which aren't counted, often outweigh it.", "The isomer shift is against a source in Pt, from the density at the nucleus by a straight line that is fitted to the measured shifts of 12 sites. It misses those by nearly a fifth of their range, so the shift isn't given as a value."]}, "run_times": {"this_property": ["r²SCAN single point with electric field gradients (9 atoms, 2,816 k-points): 42 s on 16 vCPUs (Intel Xeon).", "r²SCAN single point with electric field gradients on a coarser k-mesh as a check (9 atoms, 1,320 k-points): 44 s on 16 vCPUs (Intel Xeon).", "r²SCAN single point (9 atoms, 648 k-points): 19 s on 16 vCPUs (AMD EPYC).", "Together these used 28 vCPU-minutes."]}}